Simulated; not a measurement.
{"formula": "ScAu", "space_group": "Pm-3m", "property": "relaxed structure and ground state", "method": {"name": "vdW-DF3-opt2", "program": "VASP 6.6.1", "in_general": "The crystal is relaxed with density functional theory in VASP, a plane-wave PAW code, using vdW-DF3-opt2, a nonlocal van der Waals functional, with spin. DFT starts from a learned potential's guess (PET-MAD or PET-OMat) where that lies near the starting structure, and from the starting structure too where the guess goes far. A few collinear magnetic orders are tried wherever a moment survives, and the relaxation keeps the starting symmetry unless such an order lowers it. All this is at 0 K, for perfectly ordered crystals, without zero-point energy, spin–orbit coupling or a Hubbard U. VASP gives the energies, forces and stresses, and our own optimiser moves the atoms and the cell, with the stress corrected for the finite cutoff."}, "structure": {"cell": {"a": 3.372}, "sites": [["Sc", "1a", 0, 0, 0], ["Au", "1b", 0.5, 0.5, 0.5]], "relaxed_in": "vdW-DF3-opt2", "starting_structure": "a measured one from the Crystallography Open Database", "before_relaxation": {"space_group": "Pm-3m", "cell": {"a": 3.37}, "sites": [["Sc", "1a", 0, 0, 0], ["Au", "1b", 0.5, 0.5, 0.5]]}}, "values": {"volume_Å3_per_atom": 19.18, "density_g_per_cm3": 10.47, "formation_energy_eV_per_atom": -0.849, "band_gap_eV": 0.0, "magnetic_order": "none"}, "measured": ["Measured at an unlisted temperature: a = 3.370 Å (Transactions of the Metallurgical Society of AIME 224, 1082, 1962; COD 1510291). The relaxed volume is 0.2% larger."], "notes_on_the_results": {"notes": ["Relaxed ScAu: space group Pm-3m, 2 atoms in the primitive cell, 19.18 Å³ per atom, 10.47 g/cm³", "Neighbours: Sc has 8 Au at 2.92 Å and 6 Sc at 3.37 Å. Au has 8 Sc at 2.92 Å and 6 Au at 3.37 Å.", "Formation energy: −0.849 eV per atom, from hcp Sc (space group P6_3/mmc) and fcc Au (space group Fm-3m).", "Magnetism: no moments. No lower state came from starting with parallel or opposed spins.", "Band gap (vdW-DF3-opt2): none, so it is a metal. The density of states at the Fermi level, averaged over about 0.1 eV, is 0.75 per eV per atom."]}, "run_times": {"this_calculation": ["VASP, vdW-DF3-opt2 single point, 7 runs (light settings): from 12 s (2 atoms, 1,024 k-points) to 51 s (4 atoms, 512 k-points, spin-polarised) on 16 vCPUs, summing to 3.3 min.", "The learned potential PET-OMat, finite-difference Hessian to precondition DFT's relaxation, 2 runs (2 atoms): 9 to 10 s each on 4 vCPUs (AMD EPYC).", "VASP, vdW-DF3-opt2 relaxation, 2 runs (2 atoms, 3 steps): 37 s (1,372 k-points) and 46 s (2,916 k-points) on 16 vCPUs.", "VASP, vdW-DF3-opt2 single point with band energies (2 atoms, 1,024 k-points, bands at 118 k-points): 26 s on 16 vCPUs (Intel Xeon).", "Together these used 83 vCPU-minutes."]}}